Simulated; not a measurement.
{"formula": "Sr2Pt2In", "space_group": "C2/c", "property": "electric field gradients and quadrupole couplings", "method": {"name": "r²SCAN", "program": "dft", "known_error": "In our tests on 74 crystals, 83 quadrupole couplings of various elements lay typically 10% from the measured ones, and within 25% four times in five, though small ones can be far off."}, "notes": ["The gradients are for atoms at rest. Vzz is the tensor's principal value of largest size. A coupling is the size of eQVzz/h, for the isotope's tabulated quadrupole moment Q (Stone, IAEA, INDC(NDS)-0833, 2021).", "Spin–orbit coupling is left out, which can move the gradients at and beside Pt and In. In our tests it moved some heavy elements' by next to nothing, and Bi's in Bi₂Se₃ by over half."], "caution": "Some of these results are doubtful; see the notes after them.", "structure": {"cell": {"a": 10.351, "b": 6.016, "c": 8.311, "beta": 103.2}, "sites": [["Sr", "8f", 0.1478, 0.1429, 0.1468], ["Pt", "8f", 0.1376, 0.3615, 0.502], ["In", "4e", 0, 0.6327, 0.25]], "relaxed_in": "r²SCAN", "starting_structure": "a measured one from the Crystallography Open Database"}, "values": {"sites": {"Sr": {"Vzz_1e21_V_per_m2": 5.94, "asymmetry": 0.98, "isotope": "87Sr", "quadrupole_coupling_size_MHz": 43.8, "highest_NQR_line_MHz": 6.69}, "Pt": {"Vzz_1e21_V_per_m2": null}, "In": {"Vzz_1e21_V_per_m2": -6.06, "asymmetry": 0.09, "Vzz_axis": "towards a neighbouring Pt", "isotope": "115In", "quadrupole_coupling_size_MHz": 113, "highest_NQR_line_MHz": 18.8}}}, "ground_state": {"method": "r²SCAN", "program": "dft", "energy_above_hull_meV_per_atom": 0, "magnetic_order": "none"}, "notes_on_the_results": {"notes": ["In 10²¹ V/m², Vzz comes out as +26.5 (asymmetry 0.74) at Pt. That isn't given as a value, since it's what is left of large parts that cancel, on which our codes have disagreed.", "By Löwdin's projections, In's p orbital along the axis of Vzz holds 0.76 electrons, and the two across it 0.76 each on average. These counts move charge from anions to cations, so they compare only between sites with like neighbours, and to about 0.03 electron. So small an imbalance says little about the gradient.", "At Sr, a coarser mesh of k-points may change the gradient by up to a quarter, or by 0.04 × 10²¹ V/m² where it is small.", "Where the asymmetry is near 1, Vzz's sign and axis say little."]}, "run_times": {"this_property": ["r²SCAN single point with electric field gradients, 2 runs (10 atoms): 11 s (768 k-points) and 21 s (1,680 k-points) on 16 vCPUs (AMD EPYC).", "r²SCAN single point (10 atoms, 384 k-points): 10 s on 16 vCPUs (AMD EPYC).", "Together these used 11 vCPU-minutes."]}}